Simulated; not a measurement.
{"material": "MoNi₃ on N-terminated diamond(001)", "family": "contacts to diamond", "design": {"semiconductor": "diamond", "face": "(001)", "contact": "MoNi3", "termination": "N"}, "name": "MoNi₃ on N-terminated diamond(001)", "semiconductor": "diamond", "semiconductor_face": "(001)", "contact": "MoNi3", "contact_structure": "relaxed from COD 1522820", "contact_space_group": "Pmmn", "spin": "none, so any magnetic order is left out", "terminating_element": "N", "segregated_element": null, "method": "Periodic cells of alternating semiconductor and contact, each with two interfaces and its own orientation of the contact, which takes the strain. The learned potential PET-MAD chose each cell's endings and arrangement. Our DFT code then relaxed all but the semiconductor's middle in r²SCAN (PAW, 480 eV). A barrier joins r²SCAN's Fermi level to the bulk's HSE06 band edges through the electrostatic potential in that middle, with spin–orbit coupling in the valence edge. It and the interface energy are means of the cell's two interfaces. The interface energy is against the bulk semiconductor and the strained contact, whose strain energy is the learned potential's, at the chemical potentials given, which are in the middle of any range that is left free, and against the pure element for any added atoms. That with no reservoir has each cell at the potentials that favour it least, of those that the two crystals allow. A relaxation has settled once its forces are under 0.12 eV/Å and the next step promises under 0.03 eV, or once they are under 0.35 eV/Å and two steps have gained under 0.03 eV.", "check_against_measurements": {"summary": "This method failed its comparison with measurements on such contacts. Against published hole barriers of 38 contacts on bare or terminated diamond, it was 0.62 eV off (root mean square), and 0.31 eV too high on average. The difference between two contacts or terminations was 0.66 eV off, which ties with the 0.67 eV of predicting none. Compounds and interface energies are unchecked. That comparison came before terminated faces were made to keep their order, and a rerun of most of those cases was no better. The calculated gap is 5.30 eV, against a measured 5.47 (as quoted by Baumann and Nemanich, Journal of Applied Physics 83, 2072, 1998). So these values are this method's, and aren't known to be a real contact's.", "properties": {}}, "notes": ["with one cell, the barrier is that of the arrangement found, and another search could give a different one", "every interface is clean and at 0 K; the search lets the outer 3 to 4 Å of each crystal mix, which for a reactive metal can take up most or all of the contact, as that may be only 11 Å thick", "the search is short and can miss the lowest arrangement, and the barriers have no image lowering or band bending", "the k-mesh is shifted to leave out the zone's centre, so states at a band's very edge aren't sampled; a negative barrier means that the Fermi level lies in the band, and its size is rough", "VASP supplied the band edges' small steps from the k-mesh to the true extrema, and the spin–orbit shift", "each face has one terminating atom for each of its outer atoms, and the search favoured arrangements that keep that layer on it under the contact"], "electron_barrier_eV": 2.81, "hole_barrier_eV": 2.48, "hse06_band_gap_eV": 5.3, "interface_energy_J_per_m2": 3.46, "interface_energy_with_no_reservoir_J_per_m2": 3.48, "values_are": "means over the cells", "cells_without_a_result": 0, "barrier_standard_error_eV": 0.17, "barrier_standard_error_is": "from the 0.17 eV by which such a contact's cells usually scatter", "chemical_potentials_against_the_elements_eV": {"C": 0.0, "Mo": -0.11, "Ni": -0.04}, "cells": [{"contact_face": "(110)", "contact_strains_percent": [3.7, -4.4], "area_angstrom2": 57.1, "formula": "C180Mo16N18Ni44", "electron_barrier_eV": 2.81, "hole_barrier_eV": 2.48, "interface_energy_J_per_m2": 3.46, "k_mesh": [4, 4, 1], "largest_force_eV_per_angstrom": 0.264, "relaxation_settled": true, "thickest_mixed_layer_angstrom": 0.0, "contact_atoms": 60, "contact_atoms_over_3.6_angstrom_from_the_semiconductors": 44, "structure_from_the_learned_potential": {"lattice_angstrom": [[-7.553, 0.0, 0.0], [-2.518, -7.553, 0.0], [4.299, 2.773, 32.435]], "species": ["Ni", "Ni", "Ni", "Ni", "Ni", "Ni", "Ni", "Ni", "Ni", "Ni", "Ni", "Ni", "Mo", "Mo", "Mo", "Mo", "Ni", "Ni", "Ni", "Ni", "N", "N", "N", "N", "N", "N", "N", "N", "N", "C", "C", "C", "C", "C", "C", "C", "C", "C", "C", "C", "C", "C", "C", "C", "C", "C", "C", "C", "C", "C", "C", "C", "C", "C", "C", "C", "C", "C", "C", "C", "C", "C", "C", "C", "C", "C", "C", "C", "C", "C", "C", "C", "C", "C", "C", "C", "C", "C", "C", "C", "C", "C", "C", "C", "C", "C", "C", "C", "C", "C", "C", "C", "C", "C", "C", "C", "C", "C", "C", "C", "C", "C", "C", "C", "C", "C", "C", "C", "C", "C", "C", "C", "C", "C", "C", "C", "C", "C", "C", "C", "C", "C", "C", "C", "C", "C", "C", "C", "C", "C", "C", "C", "C", "C", "C", "C", "C", "C", "C", "C", "C", "C", "C", "C", "C", "C", "C", "C", "C", "C", "C", "C", "C", "C", "C", "C", "C", "C", "C", "C", "C", "C", "C", "C", "C", "C", "C", "C", "C", "C", "C", "C", "C", "C", "C", "C", "C", "C", "C", "C", "C", "C", "C", "C", "C", "C", "C", "C", "C", "C", "C", "C", "C", "C", "C", "C", "C", "C", "C", "C", "C", "C", "C", "C", "C", "C", "C", "C", "C", "N", "N", "N", "N", "N", "N", "N", "N", "N", "Ni", "Ni", "Ni", "Ni", "Mo", "Mo", "Mo", "Mo", "Ni", "Ni", "Ni", "Ni", "Ni", "Ni", "Ni", "Ni", "Ni", "Ni", "Ni", "Ni", "Mo", "Mo", "Mo", "Mo", "Ni", "Ni", "Ni", "Ni", "Ni", "Ni", "Ni", "Ni", "Ni", "Ni", "Ni", "Ni", "Mo", "Mo", "Mo", "Mo"], "cartesian_positions_angstrom": [[-2.64, -4.476, -14.523], [-0.994, -1.302, -14.195], [-5.264, -0.647, -14.112], [-5.936, -4.964, -14.079], [-8.309, -5.817, -13.493], [-3.88, -6.26, -13.378], [-6.627, -2.595, -13.347], [-3.22, -1.69, -13.197], [-1.344, -3.395, -12.899], [-3.921, -3.914, -12.745], [-6.171, -6.867, -12.7], [-7.19, -0.294, -12.515], [-5.133, -2.327, -11.511], [-2.334, -5.335, -11.415], [-7.462, -4.931, -11.418], [-1.918, -0.189, -11.391], [-5.004, -5.149, -11.13], [-7.619, -2.349, -11.096], [-7.716, -7.49, -11.101], [-2.603, -2.563, -11.062], [-5.044, -3.753, -9.815], [-7.57, -3.728, -9.751], [-2.523, -3.834, -9.749], [-4.975, -6.366, -9.753], [-5.07, -1.227, -9.747], [-7.534, -6.249, -9.744], [-2.513, -1.276, -9.716], [-2.486, -6.298, -9.682], [-7.599, -1.217, -9.671], [-3.783, -3.789, -8.93], [-6.289, -3.755, -8.928], [-6.276, -6.324, -8.92], [-1.272, -3.774, -8.902], [-3.784, -1.252, -8.904], [-8.802, -6.284, -8.878], [-6.329, -1.231, -8.894], [-3.744, -6.31, -8.884], [-1.252, -1.262, -8.846], [-3.79, -2.52, -8.02], [-6.27, -5.042, -8.043], [-6.296, -2.51, -8.014], [-3.783, -5.038, -8.011], [-6.298, -7.558, -8.003], [-8.798, -5.028, -7.994], [-1.263, -2.524, -7.987], [-8.8, -7.546, -7.993], [-1.256, 0.002, -7.966], [-5.042, -2.517, -7.123], [-7.531, -5.04, -7.129], [-5.034, -5.03, -7.126], [-2.526, -2.523, -7.121], [-2.517, -5.028, -7.116], [-7.549, -2.527, -7.109], [-5.035, -0.006, -7.114], [-5.038, -7.547, -7.112], [-7.544, -0.001, -7.104], [-5.026, -1.259, -6.218], [-2.516, -6.292, -6.234], [-2.516, -3.775, -6.224], [-7.551, -3.784, -6.226], [-5.033, -6.287, -6.226], [-7.552, -6.299, -6.23], [-2.526, -1.26, -6.231], [-5.033, -3.777, -6.228], [-7.555, -1.261, -6.22], [-3.773, -3.784, -5.334], [-8.816, -6.294, -5.336], [-1.265, -1.257, -5.337], [-6.294, -3.779, -5.338], [-3.768, -6.295, -5.339], [-8.81, -3.772, -5.329], [-6.296, -1.266, -5.338], [-3.77, -1.261, -5.328], [-6.294, -6.289, -5.341], [-6.294, -5.036, -4.446], [-1.259, 0.002, -4.448], [-8.813, -7.559, -4.451], [-3.776, 0.004, -4.449], [-8.812, -5.035, -4.449], [-3.778, -5.044, -4.445], [-1.259, -2.511, -4.445], [-6.292, -2.52, -4.448], [-3.777, -2.522, -4.447], [-2.518, -5.036, -3.561], [-2.518, -2.518, -3.561], [-7.553, -5.036, -3.561], [-7.553, -2.518, -3.561], [-7.553, 0.0, -3.561], [-5.036, -5.036, -3.561], [-5.036, -2.518, -3.561], [-5.036, 0.0, -3.561], [-2.518, 0.0, -3.561], [-2.518, -3.777, -2.67], [-2.518, -1.259, -2.67], [-7.553, -3.777, -2.67], [-7.553, -1.259, -2.67], [-2.518, -6.294, -2.67], [-5.036, -3.777, -2.67], [-5.036, -1.259, -2.67], [-7.553, -6.294, -2.67], [-5.036, -6.294, -2.67], [-8.812, -6.294, -1.78], [-1.259, -3.777, -1.78], [-6.294, -6.294, -1.78], [-6.294, -3.777, -1.78], [-6.294, -1.259, -1.78], [-3.777, -6.294, -1.78], [-3.777, -3.777, -1.78], [-3.777, -1.259, -1.78], [-1.259, -1.259, -1.78], [-8.812, -5.036, -0.89], [-1.259, -2.518, -0.89], [-6.294, -5.036, -0.89], [-6.294, -2.518, -0.89], [-6.294, 0.0, -0.89], [-3.777, -5.036, -0.89], [-3.777, -2.518, -0.89], [-3.777, 0.0, -0.89], [-1.259, 0.0, -0.89], [-7.553, -7.553, 0.0], [-7.553, -5.036, 0.0], [-5.036, -7.553, 0.0], [-5.036, -5.036, 0.0], [-5.036, -2.518, 0.0], [-2.518, -7.553, 0.0], [-2.518, -5.036, 0.0], [-2.518, -2.518, 0.0], [-7.553, -2.518, 0.0], [-7.553, -6.294, 0.89], [-7.553, -3.777, 0.89], [-5.036, -6.294, 0.89], [-5.036, -3.777, 0.89], [-5.036, -1.259, 0.89], [-2.518, -6.294, 0.89], [-2.518, -3.777, 0.89], [-2.518, -1.259, 0.89], [-7.553, -1.259, 0.89], [-3.777, -1.259, 1.78], [-6.294, -6.294, 1.78], [-1.259, -1.259, 1.78], [-3.777, -6.294, 1.78], [-3.777, -3.777, 1.78], [-6.294, -1.259, 1.78], [-8.812, -6.294, 1.78], [-8.812, -3.777, 1.78], [-6.294, -3.777, 1.78], [-6.294, -7.553, 2.67], [-6.294, -5.036, 2.67], [-3.777, -7.553, 2.67], [-3.777, -5.036, 2.67], [-3.777, -2.518, 2.67], [-8.812, -7.553, 2.67], [-8.812, -5.036, 2.67], [-1.259, -2.518, 2.67], [-6.294, -2.518, 2.67], [-2.518, -2.518, 3.561], [-2.518, 0.0, 3.561], [-7.553, -2.518, 3.561], [-2.518, -7.553, 3.561], [-2.518, -5.036, 3.561], [-5.036, -2.518, 3.561], [-7.553, -7.553, 3.561], [-7.553, -5.036, 3.561], [-5.036, -5.036, 3.561], [-2.517, -3.777, 4.444], [-7.556, -3.781, 4.45], [-2.517, -1.258, 4.448], [-5.033, -3.778, 4.447], [-2.518, -6.292, 4.445], [-5.028, -6.296, 4.447], [-5.035, -1.256, 4.448], [-7.555, -1.26, 4.447], [-7.556, -6.291, 4.447], [-6.294, -3.787, 5.331], [-6.29, -6.294, 5.332], [-3.77, -1.256, 5.332], [-6.298, -1.258, 5.335], [-8.819, -6.287, 5.337], [-1.263, -1.261, 5.336], [-1.267, -3.782, 5.337], [-3.769, -3.78, 5.336], [-3.77, -6.3, 5.338], [-6.295, -2.526, 6.204], [-6.286, -5.042, 6.237], [-3.779, -2.517, 6.216], [-1.258, -2.524, 6.222], [-8.813, -7.543, 6.224], [-3.768, 0.003, 6.222], [-8.824, -5.034, 6.239], [-3.78, -7.552, 6.228], [-3.772, -5.044, 6.227], [-5.039, -2.51, 7.089], [-7.544, -7.543, 7.09], [-7.554, -2.524, 7.093], [-7.562, -5.043, 7.111], [-2.518, -2.515, 7.114], [-7.552, -0.005, 7.114], [-5.015, -5.038, 7.119], [-2.539, -5.04, 7.145], [-5.028, -7.548, 7.131], [-5.047, -1.243, 7.957], [-7.558, -3.778, 7.99], [-7.518, -1.281, 7.994], [-5.059, -3.764, 7.988], [-7.547, -6.301, 8.007], [-2.506, -1.264, 8.014], [-2.539, -3.756, 8.025], [-2.518, -6.312, 8.042], [-5.029, -6.284, 8.041], [-6.254, -1.308, 8.778], [-6.316, -3.772, 8.792], [-3.783, -1.236, 8.825], [-1.219, -1.302, 8.862], [-1.279, -3.823, 8.856], [-6.295, -6.242, 8.857], [-8.792, -6.35, 8.866], [-3.835, -3.703, 8.872], [-3.765, -6.316, 8.928], [-6.205, -7.511, 10.172], [-6.23, -0.174, 10.208], [-1.109, -2.577, 10.22], [-3.81, -4.93, 10.243], [-4.361, -2.331, 10.512], [-8.888, -5.138, 10.524], [-6.472, -4.751, 10.522], [-1.143, -0.179, 10.612], [-6.649, -2.239, 11.629], [-2.636, -3.237, 11.819], [-4.894, -6.178, 11.859], [-7.464, -6.695, 12.014], [-3.06, -0.857, 12.287], [-9.73, -7.507, 12.468], [-4.932, -3.835, 12.485], [-8.053, -4.286, 12.62], [-2.874, -5.135, 13.202], [-1.025, -1.899, 13.225], [-5.284, -1.238, 13.305], [-6.166, -5.62, 13.642], [-8.455, -6.302, 14.193], [-3.343, -2.578, 14.083], [-6.605, -3.193, 14.171], [-4.12, -7.097, 14.093], [-3.872, -0.13, 14.916], [-1.406, -3.887, 14.902], [-7.134, -0.785, 14.974], [-4.573, -4.554, 15.006], [-1.819, -1.458, 15.698], [-6.93, -5.202, 15.837], [-5.13, -2.116, 15.713], [-2.689, -5.869, 15.849], [-7.486, -2.763, 16.544], [-4.926, -6.538, 16.574], [-8.191, -7.191, 16.638], [-3.104, -3.434, 16.65], [-0.391, -0.228, 17.455], [-5.454, -4.125, 17.377], [-8.719, -4.743, 17.462], [-3.604, -1.022, 17.358]]}, "structure_relaxed_in_r2scan": {"lattice_angstrom": [[-7.553, 0.0, 0.0], [-2.518, -7.553, 0.0], [4.258, 2.687, 32.512]], "species": ["Ni", "Ni", "Ni", "Ni", "Ni", "Ni", "Ni", "Ni", "Ni", "Ni", "Ni", "Ni", "Mo", "Mo", "Mo", "Mo", "Ni", "Ni", "Ni", "Ni", "N", "N", "N", "N", "N", "N", "N", "N", "N", "C", "C", "C", "C", "C", "C", "C", "C", "C", "C", "C", "C", "C", "C", "C", "C", "C", "C", "C", "C", "C", "C", "C", "C", "C", "C", "C", "C", "C", "C", "C", "C", "C", "C", "C", "C", "C", "C", "C", "C", "C", "C", "C", "C", "C", "C", "C", "C", "C", "C", "C", "C", "C", "C", "C", "C", "C", "C", "C", "C", "C", "C", "C", "C", "C", "C", "C", "C", "C", "C", "C", "C", "C", "C", "C", "C", "C", "C", "C", "C", "C", "C", "C", "C", "C", "C", "C", "C", "C", "C", "C", "C", "C", "C", "C", "C", "C", "C", "C", "C", "C", "C", "C", "C", "C", "C", "C", "C", "C", "C", "C", "C", "C", "C", "C", "C", "C", "C", "C", "C", "C", "C", "C", "C", "C", "C", "C", "C", "C", "C", "C", "C", "C", "C", "C", "C", "C", "C", "C", "C", "C", "C", "C", "C", "C", "C", "C", "C", "C", "C", "C", "C", "C", "C", "C", "C", "C", "C", "C", "C", "C", "C", "C", "C", "C", "C", "C", "C", "C", "C", "C", "C", "C", "C", "C", "C", "C", "C", "C", "C", "N", "N", "N", "N", "N", "N", "N", "N", "N", "Ni", "Ni", "Ni", "Ni", "Mo", "Mo", "Mo", "Mo", "Ni", "Ni", "Ni", "Ni", "Ni", "Ni", "Ni", "Ni", "Ni", "Ni", "Ni", "Ni", "Mo", "Mo", "Mo", "Mo", "Ni", "Ni", "Ni", "Ni", "Ni", "Ni", "Ni", "Ni", "Ni", "Ni", "Ni", "Ni", "Mo", "Mo", "Mo", "Mo"], "cartesian_positions_angstrom": [[-2.61, -4.421, -14.546], [-0.968, -1.241, -14.25], [-5.25, -0.607, -14.1], [-5.907, -4.918, -14.185], [-8.247, -5.755, -13.603], [-3.87, -6.221, -13.432], [-6.61, -2.547, -13.384], [-3.194, -1.662, -13.235], [-1.32, -3.303, -12.95], [-3.947, -3.872, -12.793], [-6.13, -6.816, -12.76], [-7.204, -0.252, -12.506], [-5.129, -2.347, -11.528], [-2.308, -5.257, -11.416], [-7.564, -4.978, -11.415], [-1.895, -0.148, -11.411], [-5.011, -5.138, -11.168], [-7.587, -2.358, -11.114], [-7.653, -7.509, -11.166], [-2.595, -2.552, -11.09], [-5.047, -3.766, -9.818], [-7.567, -3.718, -9.754], [-2.523, -3.832, -9.757], [-4.985, -6.354, -9.769], [-5.066, -1.228, -9.758], [-7.545, -6.27, -9.75], [-2.509, -1.285, -9.734], [-2.506, -6.324, -9.702], [-7.589, -1.199, -9.688], [-3.785, -3.785, -8.936], [-6.292, -3.758, -8.933], [-6.276, -6.31, -8.923], [-1.267, -3.773, -8.903], [-3.788, -1.254, -8.918], [-8.814, -6.306, -8.893], [-6.323, -1.238, -8.897], [-3.751, -6.302, -8.892], [-1.25, -1.271, -8.866], [-3.781, -2.522, -8.028], [-6.286, -5.03, -8.037], [-6.294, -2.513, -8.015], [-3.781, -5.034, -8.019], [-6.296, -7.556, -8.019], [-8.804, -5.038, -8.014], [-1.267, -2.525, -7.996], [-8.806, -7.552, -7.991], [-1.262, -0.004, -7.987], [-5.036, -2.52, -7.132], [-7.547, -5.041, -7.13], [-5.036, -5.029, -7.133], [-2.52, -2.518, -7.12], [-2.517, -5.032, -7.127], [-7.556, -2.524, -7.116], [-5.032, -0.002, -7.114], [-5.041, -7.548, -7.119], [-7.551, 0.0, -7.109], [-5.032, -1.264, -6.23], [-2.52, -6.291, -6.228], [-2.524, -3.777, -6.234], [-7.547, -3.782, -6.234], [-5.035, -6.288, -6.234], [-7.552, -6.294, -6.227], [-2.522, -1.256, -6.229], [-5.034, -3.776, -6.233], [-7.55, -1.262, -6.224], [-3.776, -3.778, -5.339], [-8.815, -6.29, -5.338], [-1.26, -1.264, -5.339], [-6.293, -3.78, -5.343], [-3.777, -6.292, -5.338], [-8.813, -3.776, -5.347], [-6.292, -1.262, -5.337], [-3.776, -1.257, -5.338], [-6.291, -6.291, -5.343], [-6.294, -5.036, -4.45], [-1.26, -0.002, -4.451], [-8.811, -7.553, -4.451], [-3.777, 0.004, -4.45], [-8.811, -5.03, -4.451], [-3.778, -5.035, -4.449], [-1.259, -2.522, -4.45], [-6.293, -2.523, -4.451], [-3.778, -2.517, -4.45], [-2.518, -5.036, -3.561], [-2.518, -2.518, -3.561], [-7.553, -5.036, -3.561], [-7.553, -2.518, -3.561], [-7.553, 0.0, -3.561], [-5.036, -5.036, -3.561], [-5.036, -2.518, -3.561], [-5.036, 0.0, -3.561], [-2.518, 0.0, -3.561], [-2.518, -3.777, -2.67], [-2.518, -1.259, -2.67], [-7.553, -3.777, -2.67], [-7.553, -1.259, -2.67], [-2.518, -6.294, -2.67], [-5.036, -3.777, -2.67], [-5.036, -1.259, -2.67], [-7.553, -6.294, -2.67], [-5.036, -6.294, -2.67], [-8.812, -6.294, -1.78], [-1.259, -3.777, -1.78], [-6.294, -6.294, -1.78], [-6.294, -3.777, -1.78], [-6.294, -1.259, -1.78], [-3.777, -6.294, -1.78], [-3.777, -3.777, -1.78], [-3.777, -1.259, -1.78], [-1.259, -1.259, -1.78], [-8.812, -5.036, -0.89], [-1.259, -2.518, -0.89], [-6.294, -5.036, -0.89], [-6.294, -2.518, -0.89], [-6.294, 0.0, -0.89], [-3.777, -5.036, -0.89], [-3.777, -2.518, -0.89], [-3.777, 0.0, -0.89], [-1.259, 0.0, -0.89], [-7.553, -7.553, 0.0], [-7.553, -5.036, 0.0], [-5.036, -7.553, 0.0], [-5.036, -5.036, 0.0], [-5.036, -2.518, 0.0], [-2.518, -7.553, 0.0], [-2.518, -5.036, 0.0], [-2.518, -2.518, 0.0], [-7.553, -2.518, 0.0], [-7.553, -6.294, 0.89], [-7.553, -3.777, 0.89], [-5.036, -6.294, 0.89], [-5.036, -3.777, 0.89], [-5.036, -1.259, 0.89], [-2.518, -6.294, 0.89], [-2.518, -3.777, 0.89], [-2.518, -1.259, 0.89], [-7.553, -1.259, 0.89], [-3.777, -1.259, 1.78], [-6.294, -6.294, 1.78], [-1.259, -1.259, 1.78], [-3.777, -6.294, 1.78], [-3.777, -3.777, 1.78], [-6.294, -1.259, 1.78], [-8.812, -6.294, 1.78], [-8.812, -3.777, 1.78], [-6.294, -3.777, 1.78], [-6.294, -7.553, 2.67], [-6.294, -5.036, 2.67], [-3.777, -7.553, 2.67], [-3.777, -5.036, 2.67], [-3.777, -2.518, 2.67], [-8.812, -7.553, 2.67], [-8.812, -5.036, 2.67], [-1.259, -2.518, 2.67], [-6.294, -2.518, 2.67], [-2.518, -2.518, 3.561], [-2.518, 0.0, 3.561], [-7.553, -2.518, 3.561], [-2.518, -7.553, 3.561], [-2.518, -5.036, 3.561], [-5.036, -2.518, 3.561], [-7.553, -7.553, 3.561], [-7.553, -5.036, 3.561], [-5.036, -5.036, 3.561], [-2.518, -3.779, 4.45], [-7.555, -3.779, 4.451], [-2.517, -1.257, 4.449], [-5.032, -3.779, 4.451], [-2.521, -6.294, 4.452], [-5.035, -6.294, 4.45], [-5.032, -1.257, 4.451], [-7.556, -1.258, 4.45], [-7.552, -6.293, 4.452], [-6.293, -3.779, 5.336], [-6.289, -6.291, 5.341], [-3.77, -1.261, 5.342], [-6.296, -1.255, 5.335], [-8.817, -6.296, 5.34], [-1.262, -1.257, 5.343], [-1.264, -3.776, 5.342], [-3.771, -3.779, 5.344], [-3.778, -6.294, 5.344], [-6.298, -2.519, 6.218], [-6.295, -5.038, 6.236], [-3.774, -2.52, 6.231], [-1.257, -2.516, 6.23], [-8.81, -7.548, 6.231], [-3.768, 0.004, 6.229], [-8.822, -5.037, 6.235], [-3.778, -7.551, 6.24], [-3.774, -5.04, 6.241], [-5.036, -2.518, 7.098], [-7.54, -7.545, 7.103], [-7.555, -2.521, 7.108], [-7.565, -5.038, 7.118], [-2.515, -2.516, 7.126], [-7.557, -0.008, 7.126], [-5.03, -5.036, 7.126], [-2.525, -5.036, 7.148], [-5.029, -7.55, 7.142], [-5.044, -1.247, 7.972], [-7.553, -3.772, 8.001], [-7.525, -1.28, 8.011], [-5.064, -3.772, 8.004], [-7.546, -6.299, 8.012], [-2.508, -1.267, 8.028], [-2.535, -3.758, 8.036], [-2.521, -6.313, 8.04], [-5.028, -6.283, 8.045], [-6.257, -1.321, 8.797], [-6.31, -3.746, 8.812], [-3.788, -1.234, 8.844], [-1.23, -1.291, 8.868], [-1.266, -3.802, 8.86], [-6.29, -6.241, 8.866], [-8.8, -6.354, 8.863], [-3.828, -3.718, 8.879], [-3.765, -6.306, 8.926], [-6.217, -7.52, 10.2], [-6.26, -0.161, 10.223], [-1.161, -2.563, 10.276], [-3.802, -4.936, 10.277], [-4.396, -2.372, 10.521], [-8.801, -5.094, 10.524], [-6.505, -4.816, 10.525], [-1.164, -0.17, 10.636], [-6.641, -2.268, 11.614], [-2.68, -3.26, 11.871], [-4.867, -6.202, 11.903], [-7.489, -6.771, 12.06], [-3.098, -0.861, 12.341], [-9.752, -7.529, 12.494], [-4.941, -3.854, 12.541], [-8.116, -4.32, 12.713], [-2.903, -5.158, 13.294], [-1.042, -1.915, 13.208], [-5.323, -1.28, 13.358], [-6.2, -5.652, 13.657], [-8.475, -6.335, 14.231], [-3.359, -2.588, 14.137], [-6.632, -3.233, 14.211], [-4.135, -7.144, 14.134], [-3.881, -0.171, 14.972], [-1.419, -3.929, 14.962], [-7.16, -0.809, 15.006], [-4.609, -4.58, 15.035], [-1.825, -1.5, 15.74], [-6.94, -5.232, 15.867], [-5.165, -2.154, 15.755], [-2.727, -5.887, 15.88], [-7.496, -2.807, 16.586], [-4.945, -6.579, 16.614], [-8.223, -7.216, 16.648], [-3.133, -3.457, 16.66], [-0.416, -0.243, 17.486], [-5.473, -4.154, 17.41], [-8.746, -4.798, 17.485], [-3.63, -1.052, 17.391]]}}], "run_times": ["structure search with the learned potential PET-MAD (258 atoms): 1,504 s on 16 vCPUs (Intel Xeon).", "r²SCAN relaxation in our DFT code (258 atoms): 673 s on 16 vCPUs (Intel Xeon).", "r²SCAN single point in our DFT code (258 atoms): 3,669 s on 16 vCPUs (Intel Xeon)."]}